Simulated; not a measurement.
{"formula": "ErPt2Si2", "space_group": "I4/mmm", "property": "surface energy and work function", "of": {"face": "(0 0 1)", "termination": "half a plane of Er, with Si at 1.15 Å beneath it as cut"}, "method": {"name": "r²SCAN on a slab", "program": "our DFT code", "known_error": "In our r²SCAN tests, work functions were 0.2 eV too low on average and up to 0.7 (37 faces of 16 crystals), and five elements' mean surface energies within 21% of measurement; compounds' are untested."}, "notes": ["The surface stress is rough: in our test on one face of a metal, it went from 0.8 to 1.9 N/m with the mesh and the thickness.", "The cut leaves half of one plane on each side, and a face that ends in a whole plane can have very different values.", "The cut breaks 23.2 Er–Pt (3.21 Å), 23.2 Er–Si (3.15 Å) and 5.8 Si–Si (2.30 Å) bonds per nm², for the two new faces together.", "The slab is bare and stoichiometric. A learned potential (PET-OMat) chose its cut and starting positions, from which r²SCAN relaxed it. A reconstruction may have been missed, and no other thickness was tried.", "The values leave out spin–orbit coupling.", "The remaining notes are on the crystal's structure and ground state.", "Er is calculated as trivalent, with its 4f electrons held in the core, so their moment and levels are left out. Its PAW file is pslibrary's, regenerated with an added f projector that was set by agreement with VASP.", "The ground state's values with spin–orbit coupling are our DFT code's without it, plus the changes that VASP finds in r²SCAN, since our DFT code can't add it with our PAW files that hold 4f electrons in the core."], "caution": "The crystal's structure or ground state is in some doubt; see the notes after the results.", "structure": {"cell": {"a": 4.152, "c": 9.785}, "sites": [["Er", "2a", 0, 0, 0], ["Pt", "4d", 0, 0.5, 0.25], ["Si", "4e", 0, 0, 0.3823]], "relaxed_in": "r²SCAN", "starting_structure": "a calculated one from the Materials Project", "slab": {"atoms": 30, "thickness_A": 14.7, "surface_cell": {"a": 4.15, "b": 8.3, "gamma": 90.0}}}, "values": {"surface_energy_J_per_m2": 1.72, "work_function_eV": 3.15, "tensile_surface_stress_averaged_over_directions_N_per_m": -0.5, "outer_atoms_move_out_from_slab_middle_A": {"Er": -0.46}}, "ground_state": {"method": "r²SCAN", "program": "our DFT code", "energy_above_hull_meV_per_atom": 67, "magnetic_order_without_4f_moments": "none"}, "notes_on_the_results": {"notes": ["Another cut of this face gives 1.73 J/m², as the mean of its two sides.", "The remaining notes are on the crystal's structure and ground state.", "The crystal lies 67 meV per atom above another structure of this formula, one from the Materials Project in space group P4/nmm."]}, "run_times": {"this_property": ["The learned potential PET-OMat, first guess at the structure, which DFT may not use (5 atoms): 14 s on 4 vCPUs (Intel Xeon).", "The learned potential PET-OMat, screening and relaxations of candidate slabs, 3 runs (at most 112 atoms): from 30 s (1 face) to 2.5 min (12 faces) on 16 vCPUs, summing to 3.8 min.", "Our DFT code, r²SCAN relaxation in a fixed cell (30 atoms, 45 k-points, cell with vacuum, 5 steps): 5 s on one H100 GPU.", "Our DFT code, r²SCAN relaxation in a fixed cell, 4 runs (cell with vacuum): from 25 s (15 atoms, 81 k-points, 4 steps) to 2.4 min (30 atoms, 45 k-points, 9 steps) on 16 vCPUs (Intel Xeon), summing to 5.2 min.", "Our DFT code, r²SCAN single point, 6 runs: from 24 s (5 atoms, 14×14×14 k-mesh) to 3.4 min (30 atoms, 98 k-points, cell with vacuum) on 4 vCPUs, summing to 8.8 min.", "Our DFT code, r²SCAN single point, 4 runs: from 25 s (10 atoms, 1,372 k-points) to 2.5 min (20 atoms, 196 k-points, cell with vacuum) on 16 vCPUs, summing to 4.5 min.", "Together these used 4.2 vCPU-hours and 5 s of an H100.", "These runs were for 5 cuts of its faces together."]}}